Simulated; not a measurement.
{"material": "amorphous B₅₆Si₄₄ oxide", "family": "silicate glasses and oxynitrides", "design": {"base": "Si", "second": "B", "second_percent": 56, "third": null, "third_percent": 0, "fourth": null, "fourth_percent": 0, "nitrogen": 0}, "nominal_atomic_percent": {"B": 20.59, "O": 63.24, "Si": 16.18}, "method": "One cell of this glass, which learned potentials quenched from the melt and DFT then relaxed. One cell's values scatter about the glass's. Springs kept the hot anions from pairing. So fast a quench leaves more disorder than a real glass has, and the composition may really crystallise or unmix. VASP then calculated the cells in r²SCAN+rVV10 at one k-point, without spin. A learned potential proposes how the ions follow a strain or a field, and directions in which it slides are pinned. That can leave one cell's modulus a fifth too high. The moduli are Voigt's averages, an upper bound. Neighbours are counted within 1.32 times the cation's usual distance to its three nearest anions, and their means are over the cations. The mean bond length averages each kind of bond's median. The formation energy is from the elements' crystals and molecules, with no correction. The electrons' responses are plain r²SCAN's. The spectrum is of independent electrons on a finer mesh, with the empty bands raised by HSE06's shift. Tauc's line is fitted where α is 30,000 to 200,000 per cm, and no gap is given where it ends well below the cells' lowest transitions. The index is at 633 nm, from ε∞ in a finite field, with that spectrum's dispersion.", "check_against_measurements": {"summary": "Against measurements on dense films and bulk glasses of oxides and oxynitrides, this method's mean error, and its root-mean-square error in a change, were: density 1% low and 5% (45 cases); Young's modulus 18% low and 21% (29 cases); index 1% high and 3% (34 cases); dielectric constant κ 3% low and 37% (76 cases); Tauc gap 13% low and 23% (31 cases, and 1 with no value). Over amorphous materials of all sorts, they were 1% high and 2% for 50 bond lengths, and 1% high and 13% for 53 coordination numbers. No formation energy or thermal conductivity was compared.", "properties": {"density": {"bar": "met", "least_change_taken_as_resolved": "12%"}, "Young's modulus": {"bar": "missed, with an error in a change of 21% (23% among films), against a bar of 11% and 64% for predicting no change", "least_change_taken_as_resolved": "26%"}, "refractive index": {"bar": "missed, with an error in a change of 4.1% among films, against a bar of 3.5% and 19% for predicting no change", "least_change_taken_as_resolved": "7%"}, "dielectric constant κ": {"bar": "missed, with an error in a change of 37% (45% among films), against a bar of 15% and 90% for predicting no change", "least_change_taken_as_resolved": "57%"}, "Tauc gap": {"bar": "missed, with an error in a change of 23%, against a bar of 9% and 39% for predicting no change", "least_change_taken_as_resolved": "26%"}, "mean bond length": {"bar": "missed, with an error in a change of 2.7% among films, against a bar of 2% and 22% for predicting no change", "least_change_taken_as_resolved": "4%"}, "mean coordination number": {"bar": "missed, with an error in a change of 13% (15% among films), against a bar of 10% and 69% for predicting no change", "least_change_taken_as_resolved": "17%"}}}, "atoms_in_the_cell": {"B": 20, "O": 62, "Si": 16}, "density_g_per_cm3": 1.962, "youngs_modulus_gpa": 32.942, "mean_coordination": 3.417, "mean_bond_length_angstrom": 1.498, "formation_energy_ev_per_atom": -2.71, "static_dielectric_constant": 3.447, "refractive_index": 1.448, "tauc_gap_ev": 8.254, "bulk_modulus_gpa": 18.558, "shear_modulus_gpa": 13.678, "electronic_dielectric_constant": 2.076, "hse06_gap_between_levels_at_gamma_ev": 7.467, "failures": [], "structure_from_the_learned_potential": {"cubic_cell_side_angstrom": 11.257, "positions_angstrom": {"B": [[0.667, 8.0, 1.386], [5.889, 1.17, 7.038], [2.367, 6.564, 10.302], [10.284, 0.613, 6.792], [1.544, 6.321, 6.954], [7.785, 8.711, 0.68], [4.642, 3.006, 8.434], [6.578, 7.561, 10.147], [8.42, 5.66, 2.733], [4.677, 1.125, 10.779], [11.043, 2.552, 0.155], [0.074, 3.772, 9.174], [2.31, 3.964, 8.001], [8.217, 1.634, 4.276], [1.604, 10.062, 6.172], [0.708, 8.31, 10.231], [5.41, 3.414, 10.785], [11.01, 2.826, 6.139], [5.817, 6.07, 8.28], [6.081, 8.479, 5.792]], "O": [[5.691, 4.363, 0.463], [0.455, 10.896, 3.557], [6.893, 9.752, 0.708], [2.398, 10.801, 5.346], [1.24, 0.459, 9.46], [5.084, 3.602, 4.989], [9.18, 4.526, 2.747], [2.396, 7.352, 6.687], [10.311, 1.978, 6.95], [5.486, 2.003, 8.026], [2.999, 10.413, 2.845], [4.75, 8.366, 6.06], [5.581, 2.083, 11.098], [10.096, 2.679, 1.12], [4.667, 5.1, 2.839], [5.635, 8.552, 10.027], [4.108, 5.985, 5.269], [2.113, 5.116, 7.301], [4.307, 9.257, 0.926], [8.943, 5.973, 6.789], [8.91, 6.787, 3.341], [7.203, 5.75, 2.092], [10.619, 4.12, 5.979], [5.291, 0.85, 5.812], [1.808, 10.125, 7.519], [9.65, 9.231, 4.017], [4.998, 3.772, 9.531], [6.523, 6.442, 9.384], [0.485, 9.412, 5.695], [7.252, 5.097, 4.886], [0.211, 6.498, 6.817], [5.077, 11.108, 10.52], [3.358, 1.489, 10.71], [7.623, 0.41, 4.281], [6.593, 3.393, 2.896], [0.915, 1.812, 0.4], [1.346, 3.409, 8.793], [2.768, 5.495, 10.725], [10.014, 0.1, 5.553], [0.269, 3.357, 3.176], [1.872, 7.67, 9.785], [4.581, 6.552, 7.949], [2.28, 1.565, 3.537], [10.558, 11.048, 7.836], [6.978, 7.475, 6.006], [8.824, 8.721, 1.545], [2.064, 10.653, 0.41], [10.576, 4.716, 8.533], [9.263, 1.953, 3.474], [7.659, 2.573, 5.138], [6.549, 9.639, 5.28], [0.116, 7.914, 0.132], [11.149, 7.807, 2.468], [0.888, 2.389, 5.518], [6.472, 5.267, 7.368], [1.99, 8.299, 1.539], [7.088, 0.434, 7.066], [0.177, 9.295, 9.501], [10.76, 3.182, 10.244], [3.477, 3.278, 7.794], [2.573, 4.097, 4.208], [7.63, 7.684, 11.029]], "Si": [[6.01, 4.643, 2.013], [10.375, 5.316, 7.044], [7.431, 5.946, 6.251], [1.514, 2.884, 4.086], [9.598, 8.138, 2.825], [6.668, 11.208, 5.518], [2.844, 9.665, 1.433], [10.005, 3.147, 2.653], [5.478, 9.701, 11.17], [1.901, 0.805, 10.875], [6.631, 3.634, 4.514], [4.07, 4.692, 4.312], [10.746, 10.195, 4.674], [0.642, 10.53, 8.562], [2.035, 11.249, 3.824], [3.972, 7.011, 6.505]]}}, "structure_relaxed_by_dft": {"cubic_cell_side_angstrom": 11.194, "positions_angstrom": {"B": [[0.63, 8.081, 1.243], [5.805, 1.142, 6.875], [2.149, 6.221, 10.058], [10.1, 0.598, 6.93], [1.554, 6.342, 6.832], [7.799, 8.721, 0.696], [4.591, 2.985, 8.296], [6.562, 7.476, 10.177], [8.487, 5.582, 2.619], [4.61, 1.048, 10.452], [11.105, 2.737, 0.094], [0.042, 3.887, 9.059], [2.258, 3.948, 7.877], [8.26, 1.605, 4.208], [1.503, 9.988, 6.419], [0.44, 7.91, 10.083], [5.342, 3.367, 10.657], [10.902, 2.794, 6.156], [5.835, 6.065, 8.232], [6.024, 8.464, 5.621]], "O": [[5.656, 4.279, 0.433], [0.395, 10.852, 3.803], [6.899, 9.755, 0.698], [2.336, 10.69, 5.598], [0.917, 0.129, 9.935], [5.168, 3.598, 5.009], [9.226, 4.434, 2.667], [2.411, 7.386, 6.633], [10.218, 1.963, 6.999], [5.419, 1.97, 7.871], [2.85, 10.067, 3.133], [4.735, 8.37, 6.037], [5.409, 2.025, 10.964], [10.203, 2.58, 1.098], [4.709, 5.042, 2.837], [5.528, 8.379, 10.156], [4.125, 5.966, 5.256], [2.115, 5.162, 7.272], [4.336, 9.374, 1.104], [8.918, 6.085, 6.665], [9.03, 6.712, 3.171], [7.243, 5.656, 2.022], [10.452, 4.064, 5.927], [5.236, 0.882, 5.612], [1.654, 10.097, 7.773], [9.569, 9.109, 4.12], [4.993, 3.751, 9.387], [6.558, 6.402, 9.341], [0.377, 9.353, 5.922], [7.316, 5.068, 4.793], [0.247, 6.471, 6.527], [5.056, 10.965, 10.346], [3.324, 1.368, 10.06], [7.591, 0.423, 4.128], [6.613, 3.319, 2.862], [1.18, 2.239, 0.204], [1.246, 3.376, 8.608], [2.721, 5.273, 10.559], [9.786, 0.033, 5.717], [0.392, 3.285, 3.178], [1.473, 7.189, 9.472], [4.586, 6.542, 7.927], [2.332, 1.435, 3.695], [10.337, 11.017, 8.025], [6.933, 7.466, 5.782], [8.845, 8.785, 1.558], [2.43, 0.023, 0.867], [10.55, 4.878, 8.412], [9.346, 1.895, 3.459], [7.725, 2.538, 5.095], [6.44, 9.6, 5.018], [0.029, 7.527, 0.137], [0.019, 8.06, 2.446], [0.88, 2.385, 5.582], [6.478, 5.312, 7.266], [1.855, 8.655, 1.052], [6.986, 0.363, 6.907], [11.091, 8.961, 9.451], [10.669, 3.431, 10.199], [3.423, 3.268, 7.671], [2.649, 4.004, 4.262], [7.646, 7.657, 11.017]], "Si": [[6.028, 4.568, 1.971], [10.317, 5.359, 6.884], [7.416, 5.976, 6.124], [1.579, 2.799, 4.156], [9.624, 8.153, 2.812], [6.598, 11.148, 5.328], [2.861, 9.823, 1.546], [10.079, 3.074, 2.621], [5.45, 9.651, 11.169], [1.959, 0.956, 10.832], [6.694, 3.598, 4.474], [4.125, 4.652, 4.325], [10.594, 10.1, 4.855], [0.403, 10.347, 8.773], [1.999, 11.082, 4.054], [3.981, 7.008, 6.483]]}}, "run_times": ["melt and quench on the learned potential PET-MAD-S 1.6, 6 runs (98 to 103 atoms): 3,578 to 7,460 s each on 4 vCPUs (AMD EPYC, Intel Xeon).", "r²SCAN+rVV10 relaxation in VASP, 6 runs (98 to 103 atoms): 198 to 1,278 s each on 16 vCPUs (AMD EPYC, Intel Xeon).", "r²SCAN response to a field in VASP, 4 runs (98 to 103 atoms): 693 to 1,843 s each on 16 vCPUs (AMD EPYC, Intel Xeon).", "r²SCAN+rVV10 force constants in VASP, 4 runs (98 to 103 atoms): 379 to 699 s each on 16 vCPUs (AMD EPYC, Intel Xeon).", "r²SCAN+rVV10 elastic constants in VASP, 6 runs (98 to 103 atoms): 739 to 949 s each on 16 vCPUs (AMD EPYC, Intel Xeon).", "HSE06 levels in VASP, 4 runs (98 to 103 atoms): 91 to 173 s each on 16 vCPUs (AMD EPYC, Intel Xeon).", "r²SCAN optical spectrum in VASP, 4 runs (98 to 103 atoms): 321 to 542 s each on 16 vCPUs (AMD EPYC, Intel Xeon).", "r²SCAN response to a field in VASP (again, by damped steps, as the Born charges had missed their sum rule), 2 runs (98 atoms): 947 to 1,131 s each on 16 vCPUs (AMD EPYC, Intel Xeon)."]}